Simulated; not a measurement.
{"formula": "CaAg2RuF8", "space_group": "P2/m", "property": "electric field gradients and quadrupole couplings", "method": {"name": "r²SCAN", "program": "dft", "known_error": "In our tests on 74 crystals, none a known magnet or with a U, 83 quadrupole couplings lay typically 10% from the measured ones, but small ones can be far off, and in four salts with nearly degenerate d orbitals Fe's Mössbauer splittings were mostly 1.6 to 3 times too large."}, "notes": ["The gradients are for atoms at rest. Vzz is the tensor's principal value of largest size. A coupling is the size of eQVzz/h, for the isotope's tabulated quadrupole moment Q (Stone, IAEA, INDC(NDS)-0833, 2021). A site's number counts its element's sites in the structure's order.", "The gradients are those of the magnetic state, whose order, uneven filling of the orbitals or slight distortion can give a site a gradient or an asymmetry that the structure's symmetry forbids. Where it makes a site's atoms differ, the largest is given. An NQR line leaves out the hyperfine field of that order, which would split it.", "The remaining notes are on the crystal's structure and ground state.", "r²SCAN can choose the wrong magnetic order, or give one to a crystal that really has none."], "caution": "Some of these results are doubtful; see the notes after them.", "values": {"sites": {"Ag": {"Vzz_1e21_V_per_m2": 7.61, "asymmetry": 0.27}, "Ca": {"Vzz_1e21_V_per_m2": -4.88, "asymmetry": 0.99, "isotope": "43Ca", "quadrupole_coupling_size_MHz": 4.82, "highest_NQR_line_MHz": 0.924}, "Ru": {"Vzz_1e21_V_per_m2": 16.5, "asymmetry": 0.2, "isotope": "101Ru", "quadrupole_coupling_size_MHz": 183, "highest_NQR_line_MHz": 54.6}, "F1": {"Vzz_1e21_V_per_m2": -1.87, "asymmetry": 0.91}, "F2": {"Vzz_1e21_V_per_m2": 12.0, "asymmetry": 0.16}, "F3": {"Vzz_1e21_V_per_m2": 13.3, "asymmetry": 0.04}}}, "structure": {"cell": {"a": 4.362, "b": 7.057, "c": 5.662, "beta": 94.44}, "sites": [["Ag", "2i", 0, 0.2517, 0], ["Ca", "1g", 0.5, 0, 0.5], ["Ru", "1h", 0.5, 0.5, 0.5], ["F", "2m", 0.0698, 0, 0.2659], ["F", "2n", 0.1357, 0.5, 0.2971], ["F", "4o", 0.3849, 0.2872, 0.6996]], "relaxed_in": "r²SCAN", "starting_structure": "a calculated one from the Alexandria database"}, "ground_state": {"method": "r²SCAN", "program": "dft", "energy_above_hull_meV_per_atom": 64, "magnetic_order": "antiferromagnetic"}, "notes_on_the_results": {"notes": ["Where the asymmetry is near 1, Vzz's sign and axis say little.", "The remaining notes are on the crystal's structure and ground state.", "The crystal's relaxation moved far from the starting structure.", "Without a U, the gap in r²SCAN of a compound with moments on an open d shell can be several times too narrow.", "The ground state leaves out spin–orbit coupling, which is strong on Ru, and can change or remove the moments, and with them the order and any gap."]}, "run_times": {"this_property": ["r²SCAN single point with electric field gradients (24 atoms, 120 k-points, spin-polarised): 33 s on 16 vCPUs (AMD EPYC)."]}}